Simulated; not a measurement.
{"formula": "CdZnS2", "space_group": "Pna2_1", "property": "point defect", "of": {"defect": "Li on Cd's site"}, "method": {"name": "r²SCAN supercell at one k-point, searched from several starting structures in PBEsol, corrected for its size, and set against HSE06's band edges", "program": "VASP 6.6.1, with our DFT code for the band edges and the permittivity, and pydefect 0.10.1 for the correction", "known_error": "Twenty-four acceptors' levels were 0.26 eV from measured ones on average, and mostly too deep, and localised holes were up to 0.8 eV too deep; formation energies were 0.5 eV off for Schottky and Frenkel pairs, nearly all in halides, and a like calculation of neutral oxygen vacancies was 0.8 eV off."}, "notes": ["Charges from +1 to −1 were calculated, in a supercell of 48 atoms whose images lie 9.5 Å apart. There, at one mean-value k-point, away from Γ, VASP relaxed ten defect structures with PBEsol, and then, with r²SCAN, the best at each charge that the defect held. A relaxation stops, often at its first step in the second functional, once it is predicted to gain under 4 meV more in the first or 8 meV in the second, and that gain is counted. One that runs out of steps may have up to 50 meV left. The size correction (after Kumagai and Oba) uses a static permittivity of 8.6 to 9.2 by axis.", "The remaining notes are on the crystal's structure and ground state.", "The gap in r²SCAN is typically 20 to 30% too narrow, by our tests."], "caution": "Some of these results are doubtful; see the notes after them.", "structure": {"cell": {"a": 6.866, "b": 7.988, "c": 6.5}, "sites": [["Cd", "4a", 0.0876, 0.1235, 0], ["Zn", "4a", 0.0781, 0.6261, -0.0003], ["S", "4a", 0.0678, 0.6115, 0.6402], ["S", "4a", 0.097, 0.1386, 0.6083]], "relaxed_in": "r²SCAN", "starting_structure": "a calculated one from the Alexandria database"}, "values": {"host_band_gap_eV": 2.69, "stable_charges": [1, 0, -1], "transition_levels": [{"charges": "+1/0", "above_valence_band_eV": 0.23, "below_conduction_band_eV": 2.45}, {"charges": "0/-1", "above_valence_band_eV": 0.29, "below_conduction_band_eV": 2.4}], "formation_energy_with_fermi_level_at_valence_band_top_eV": {"+1": 0.94, "0": 1.18, "-1": 1.47}, "formation_energy_with_fermi_level_in_mid_gap_eV": 0.12, "growth_for_these_energies": {"favours_the_defect": "most", "chemical_potentials_from_elements_at_0_K_eV": {"Li": -2.27, "Cd": -1.62}, "in_equilibrium_with": ["the phases into which the crystal would decompose, in its place", "elemental S", "solid CdS from the Materials Project", "solid Li₂S from the Materials Project"]}, "unpaired_electrons": {"+1": 0, "0": 1, "-1": 0}}, "ground_state": {"method": "r²SCAN", "program": "our DFT code", "energy_above_hull_meV_per_atom": 6, "magnetic_order": "none"}, "notes_on_the_results": {"notes": ["Aligned by the mean electrostatic potential, HSE06's valence-band top lies 0.42 eV below r²SCAN's, and its conduction-band bottom 0.19 eV above r²SCAN's, whose gap is 2.07 eV with the supercell's settings. Unless it is said below, a deep level stays put while those edges move, so its depth changes by that edge's shift.", "At the level (0/−1) the hole is localised on a single S (one with 1 Cd, 1 Li and 2 Zn neighbours), though it is at the point of spreading. Its energy is taken from the orbital that it empties, in the distorted cell with that orbital filled, since r²SCAN would spread it out, and moves with the valence-band top from r²SCAN to HSE06. In our tests holes that spread this far over their neighbours came out 0.2 to 0.3 eV too deep in a cell of the usual size. So this acceptor may really be shallow.", "At a charge of −1, it has 4 S at 2.47 Å, where Cd had 4 S at 2.54 Å. At a charge of +1, it has 4 S at 2.33 to 2.45 Å, where Cd had 4 S at 2.54 Å, and lies 0.4 Å off the site, and one S atom has moved 1.2 Å off its site, and two S have formed a bond of 2.12 Å. At a charge of 0 the defect has the localised hole. 49% of its orbital is on one S, with 9% on another S nearby. The first S's 2 bonds to Zn, of 2.30 Å, lengthen by between 0.08 and 0.13 Å, its bond to Li, of 2.46 Å, lengthens by 0.37 Å, and its bond to Cd, of 2.52 Å, lengthens by 0.07 Å. The S moves 0.25 Å relative to those neighbours.", "These energies put the crystal 6 meV per atom above its competing phases of other formulas, which is within the functional's error, so it is taken as level with them, which narrows the chemical potentials' range or fixes them.", "The following capture's numbers are only for information, and aren't settled, since the carrier is loosely trapped, and in GaN such a one's emission came out 0.8 eV too low. At a charge of 0 the defect can capture an electron from the conduction-band bottom, which frees 2.40 eV. The atoms then move, by 3.3 amu^½ Å in mass-weighted distance, and give 0.55 eV to phonons, so the emission peaks at 1.85 eV. Of that relaxation, 0.11 eV is the correction for the cell's size, mostly for the ions' polarisation beyond it. The motion and its forces are only those within the cell. By the forces that set off that motion, the phonons' mean energy is 28 meV, and so the Huang–Rhys factor is 20. That makes the band 0.29 eV wide at half its height in the cold, and 0.42 eV at 300 K. The two states' parabolas cross 1.5 eV up, which is the classical barrier to capture without light. Any error in HSE06's gap passes into these energies.", "With the Fermi level less than 1.22 eV below the conduction-band bottom its energy is below zero, so it would form until it had pushed the Fermi level back.", "The charge 0 is stable by only 0.03 eV, which is within this method's error, so it may not be stable at all. This Li has no valence electron left to give once the defect's charge is −1, so at +1 the further holes are on the host's atoms. Only the nearest neighbours are listed, so longer bonds may be left out. HSE06 often makes so wide a gap too narrow, by a few tenths of an eV or, in the widest, by over 2 eV, so levels may lie further from one edge or both than is given, and one just inside the true gap may be missed. The edges' error also passes into the formation energies of charged states, and of those with a shallow or localised carrier."]}, "run_times": {"this_property": ["Our DFT code, r²SCAN single point (16 atoms, 36 k-points): 22 s on 4 vCPUs (AMD EPYC).", "Our DFT code, HSE06 single point (16 atoms, 36 k-points): 91 s on 16 vCPUs (AMD EPYC).", "Our DFT code, r²SCAN single point with band energies (16 atoms, 54 k-points, bands at 4 k-points): 28 s on 4 vCPUs (AMD EPYC).", "Our DFT code, r²SCAN DFPT Γ-point phonons, permittivity and Born charges with their ground state (16 atoms, 48 k-points, 150-point k-mesh for the density and further k-points of its own for the field's response): 2.8 min on 16 vCPUs (AMD EPYC).", "pydefect, finite-size charge corrections, 16 runs: 2 to 3 s each on 4 vCPUs (AMD EPYC), summing to 37 s.", "Its runs, timed or not, include those on the perfect crystal, and any on an element, but not those behind its hull of competing phases."]}}